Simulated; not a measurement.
{"formula": "Mg11In9Ga4", "space_group": "Cmmm", "property": "orbital make-up of the electronic states", "method": {"name": "r²SCAN, with Löwdin's projections of the states", "program": "our DFT code", "known_error": "In our tests on 61 crystals, our DFT code and VASP agreed within 0.05 eV on a centre and 1 point on a share nine times in ten, but another choice of orbitals often changes a share by 10 to 60% of itself, and typically moves a centre by 0.1 eV, or by 0.3 for an early metal's d and 0.7 for a metal's p."}, "notes": ["Our DFT code projects the states on free atoms' orbitals, made orthogonal by Löwdin's method, and our own script averages over energy, so counts and shares are approximate.", "A shell's centre is the mean energy of the middle 80% of its filled states, over all its element's atoms, and its marks are the means around their 10% and 90% points. Its count includes its share of the bonds, so a formally empty shell has one too.", "Energies are from the Fermi level, and states are counted down to −17 eV. A shell may have gaps between its marks, so its centre is a mean and needn't be a level. Weight in a distant band can pull a mark far out, and the centre too.", "Densities of states are of both spins, and are converged to about 5%, except beside narrow peaks and in dips. Those at the Fermi level are averaged over about 0.1 eV, so beside a steep edge they take in its tail.", "The rest of the states lies in shells that aren't named, such as most elements' outer s, or in no orbital, as between the atoms. Most metals' empty p shells aren't projected on, so their neighbours' counts and shares take in part of that weight.", "These states are calculated without spin–orbit coupling, which would split In 5p."], "caution": "The crystal's structure or ground state is in some doubt; see the notes after the results.", "values": {"filled_shells": {"In 5s": {"electrons_per_atom": 1.4, "centre_eV": -5.34, "lower_mark_eV": -8.5, "upper_mark_eV": -1.2}, "In 5p": {"electrons_per_atom": 2.6, "centre_eV": -3.18, "lower_mark_eV": -7.1, "upper_mark_eV": -0.6}, "Ga 4s": {"electrons_per_atom": 1.5, "centre_eV": -6.0, "lower_mark_eV": -9.0, "upper_mark_eV": -1.4}, "Ga 4p": {"electrons_per_atom": 2.7, "centre_eV": -3.04, "lower_mark_eV": -7.1, "upper_mark_eV": -0.6}}, "states_at_the_fermi_level_per_eV_per_atom": 0.34, "mean_states_per_eV_per_atom_in_ranges_from_the_fermi_level": {"−1.5 to 0 eV": 0.36, "−0.3 to 0 eV": 0.36, "0 to 0.3 eV": 0.34, "0 to 1.5 eV": 0.38}, "shares_at_the_fermi_level_percent": {"In 5p": 42, "Ga 4p": 20, "In 5s": 13, "Ga 4s": 5, "the rest": 20}, "states_at_the_fermi_level_per_eV_per_atom_of_its_element": {"In 5s": 0.11, "In 5p": 0.38, "Ga 4s": 0.1, "Ga 4p": 0.41}}, "structure": {"cell": {"a": 14.687, "b": 21.783, "c": 3.253}, "sites": [["Mg", "2a", 0, 0, 0], ["Mg", "4g", 0.3005, 0, 0], ["Mg", "4i", 0, 0.1559, 0], ["Mg", "4i", 0, 0.373, 0], ["Mg", "8p", 0.2304, 0.1785, 0], ["In", "2c", 0.5, 0, 0.5], ["In", "8q", 0.1043, 0.2632, 0.5], ["In", "8q", 0.1401, 0.0743, 0.5], ["Ga", "8q", 0.1559, 0.3975, 0.5]], "relaxed_in": "r²SCAN", "starting_structure": "a calculated one from the Alexandria database"}, "ground_state": {"method": "r²SCAN", "program": "our DFT code", "energy_above_hull_meV_per_atom": 38, "magnetic_order": "none"}, "notes_on_the_results": {"notes": ["Within 1.5 eV of the Fermi level the density of states, per eV and atom and averaged over about 0.1 eV, is highest (0.42) at +1.35 eV. Within 1.5 eV of the Fermi level it is lowest (0.32) at the lower end of that range.", "The remaining notes are on the crystal's structure and ground state.", "Started from a learned potential's guess instead, DFT relaxes the crystal into another form, with space group Cmmm and 21.66 Å³ per atom, which is 8 meV per atom lower, and which the energy above the hull doesn't count."]}, "run_times": {"this_property": ["Our DFT code, r²SCAN single point with density of states (24 atoms, 99 k-points, 720-point k-mesh for the density of states): 3.0 min on 16 vCPUs (Intel Xeon)."]}}